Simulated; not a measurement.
{"formula": "Zn8TeSe7", "space_group": "F-43m", "property": "point defect", "of": {"defect": "Se on Te's site"}, "method": {"name": "DD-RSH-CAM supercell at one k-point, with the atoms relaxed from where r²SCAN left them after a search in PBEsol, and corrected for its size, with r²SCAN's changes of energy in a larger supercell of 128 atoms", "program": "VASP 6.6.1, with our DFT code for the band gap and the permittivities, and pydefect 0.10.1 for the correction", "known_error": "This sort of defect wasn't checked systematically, but donors' levels deeper than 0.1 eV were 0.4 eV from measured ones on average, and anion vacancies' 0.2 eV; those tests had no larger supercell and no relaxation in the hybrid."}, "notes": ["An electron that might trap itself beside it wasn't sought.", "The remaining notes are on the crystal's structure and ground state.", "The gap in r²SCAN is typically 20 to 30% too narrow, by our tests.", "With spin–orbit coupling a gap in r²SCAN is usually too narrow, so it needn't be nearer the real one than the gap without."], "structure": {"cell": {"a": 11.449}, "sites": [["Zn", "16e", 0.1299, 0.1299, 0.1299], ["Zn", "16e", 0.6247, 0.6247, 0.6247], ["Te", "4a", 0, 0, 0], ["Se", "4b", 0.5, 0.5, 0.5], ["Se", "24g", 0.5005, 0.25, 0.25]], "relaxed_in": "r²SCAN", "starting_structure": "an ordered model of a disordered alloy, made by putting other elements into a structure from the Materials Project or the Crystallography Open Database and relaxing it with the learned potential PET-OMat"}, "values": {"stable_charges": null, "transition_levels": null}, "ground_state": {"method": "r²SCAN", "program": "our DFT code", "energy_above_hull_meV_per_atom": 13, "magnetic_order": "none"}, "notes_on_the_results": {"notes": ["Charges from +2 to −2 were calculated, in a supercell of 64 atoms whose images lie 11.4 Å apart. There, at one mean-value k-point, away from Γ, VASP relaxed 15 defect structures with PBEsol, and then, with r²SCAN, the best at each charge that the defect held. A relaxation stops, often at its first step in the second functional, once it is predicted to gain under 4 meV more in the first or 8 meV in the second, and that gain is counted. One that runs out of steps may have up to 50 meV left. The size correction (after Kumagai and Oba) uses a static permittivity of 9.7.", "VASP then relaxed the perfect cell and two of the defect's structures in DD-RSH-CAM, on the same lattice. The perfect cell's atoms moved by up to 0.05 Å, which gained 0.17 eV, and the defect's structures were given the same moves beforehand. The valence-band top is the perfect cell's highest level, moved by r²SCAN's step from its k-point to the true top. The gap of 2.52 eV is DD-RSH-CAM's by our DFT code on r²SCAN's structure, less the 0.18 eV by which relaxing narrowed it at the cell's k-point. These values leave out spin–orbit coupling, which narrows the ground state's gap by 0.16 eV. DD-RSH-CAM's share of exact exchange falls from 100% at short range to 15% at long range, which is the inverse of the crystal's electronic permittivity, and is half way between at 0.4 Å.", "With r²SCAN, VASP also relaxed the states that are stable or nearly so in a larger supercell, of 128 atoms whose images lie 16.2 Å apart, and corrected them likewise. That changed their energies by 0.00 eV at 0. DD-RSH-CAM wasn't run in that cell, and its energies at those charges are given the same changes.", "Its levels in DD-RSH-CAM aren't settled, since the perfect crystal itself gains 0.54 eV in that hybrid, on r²SCAN's lattice, by the distortion that the defect sets off.", "Counting from the valence-band top, the study from r²SCAN's energies, in HSE06's gap of 2.1 eV, has no level in the gap.", "These further numbers aren't settled. By DD-RSH-CAM's own states, at +2 and 0, the charge is 0 throughout the gap."]}, "run_times": {"this_property": ["Our DFT code, r²SCAN DFPT permittivity and Born charges with their ground state (16 atoms, 4×4×4 k-mesh, 4×4×4 k-mesh for the density and further k-points of its own for the field's response): 33 s on 16 vCPUs (AMD EPYC).", "Our DFT code, RPA@r²SCAN dielectric matrix at one q-point with its ground state (16 atoms, 1 k-point, 1,565 empty bands, 150 eV screening cutoff): 30 s on 16 vCPUs (AMD EPYC).", "Our DFT code, DD-RSH-CAM single point (16 atoms, 3×3×3 k-mesh): 50 s on 16 vCPUs (AMD EPYC).", "Our DFT code, DD-RSH-CAM's screened stand-in single point with band energies (16 atoms, 3×3×3 k-mesh, bands at 1 k-point): 68 s on 16 vCPUs (AMD EPYC).", "Our DFT code, r²SCAN single point (16 atoms, 3×3×3 k-mesh): 9 s on 4 vCPUs (Intel Xeon 6975P-C).", "Our DFT code, HSE06 single point with band energies (16 atoms, 3×3×3 k-mesh, bands at 1 k-point): 46 s on 16 vCPUs (AMD EPYC).", "Our DFT code, r²SCAN single point with band energies (16 atoms, 4×4×4 k-mesh, bands at 4 k-points): 11 s on 4 vCPUs (AMD EPYC).", "Our DFT code, r²SCAN DFPT Γ-point phonons, permittivity and Born charges with their ground state (16 atoms, 4×4×4 k-mesh, 4×4×4 k-mesh for the density and further k-points of its own for the field's response): 81 s on 16 vCPUs (AMD EPYC).", "pydefect, finite-size charge corrections, 16 runs: 2 to 3 s each on 4 vCPUs (AMD EPYC), summing to 39 s.", "Its runs, timed or not, include those on the perfect crystal, and the semilocal search for the defect's structures."]}}